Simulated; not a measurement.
{"formula": "Sc3GaAl3", "space_group": "Imm2", "property": "a calculation that gave no result", "of": {"calculation": "magnetocrystalline anisotropy", "settings": {"functional": "r2SCAN", "self-consistent": false}}, "method": {"name": "magnetocrystalline anisotropy, for the crystal as relaxed in r²SCAN", "program": "dft"}, "notes": ["The remaining notes are on the crystal's structure and ground state.", "r²SCAN can give a metal moments that are too large, or that the real one lacks, and can choose the wrong order."], "caution": "The crystal's structure or ground state is in some doubt; see the notes after the results.", "structure": {"cell": {"a": 3.295, "b": 4.341, "c": 18.678}, "sites": [["Sc", "2a", 0, 0, 0], ["Sc", "2a", 0, 0, 0.396], ["Sc", "2b", 0, 0.5, 0.1966], ["Ga", "2b", 0, 0.5, 0.63], ["Al", "2a", 0, 0, 0.5556], ["Al", "2a", 0, 0, 0.8395], ["Al", "2b", 0, 0.5, 0.7642]], "relaxed_in": "r²SCAN", "starting_structure": "a calculated one from the Alexandria database"}, "ground_state": {"method": "r²SCAN", "program": "dft", "energy_above_hull_meV_per_atom": 65, "magnetic_order": "ferromagnetic", "kind_of_order_is_decided_in_this_method": false}, "notes_on_the_results": {"notes": ["The anisotropy is not settled, since the spins' response to spin–orbit coupling could not be solved.", "The remaining notes are on the crystal's structure and ground state.", "The magnetic order is undecided, since the lowest states are too close to rank with confidence."]}, "run_times": {"this_calculation": ["r²SCAN single point with force-theorem magnetic anisotropy, stopped by an error (7 atoms, 288 k-points, spin-polarised): 41 s on 16 vCPUs (AMD EPYC)."]}}